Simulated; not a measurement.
{"property": "how strain changes a point defect's energies", "host": "fcc Au", "formula": "Au", "defect": "Y on a site of Au", "symbol": "Y_Au", "method": "Plane-wave PAW DFT, in a supercell of 108 sites with 6×6×6 k-points, Methfessel–Paxton smearing of 0.2 eV and the defect's own symmetry, at 0 K and without vibrations, dispersion or spin–orbit coupling. It started on that site and was rattled and relaxed, and no other site was searched. PBEsol relaxed the atoms to 0.005 eV/Å without strain, and to 0.01 at each strain of the series. r²SCAN and RPBE each moved the atoms again, without strain. Each method has its own lattice and elastic constants, and its cutoff's middle is 390 eV in PBEsol, 450 eV in r²SCAN and 390 eV in RPBE. Each relaxed cell was searched for lower electronic states of that symmetry. A strained one starts from the unstrained structure and magnetic order, so another form may come lower under strain. Dipoles come from the stress less the perfect supercell's, averaged over the defect's own symmetry.", "known_error": "On about 4×4×4 k-points the main method (PBEsol, or RPBE in Fe, Co and Ni) missed 63 measured volumes of solutes and vacancies in elemental metals by just over 25% of their mean size on average, with every clear sign right, which narrowly fails a mark that was set beforehand. It was worst in iron and for both vacancies that were checked, whose contractions came out about twice the measured ones. No compound was checked. The series' departures from straight lines depend on the k-mesh, and are unsure.", "definitions": "Strain and stress are positive in tension. The conventional cell's a lies along x and its b in the plane of x and y, and tensors are listed as xx, yy, zz, yz, xz and xy. The elastic dipole is minus the formation energy's slope in the strain, with the atoms' chemical potentials fixed. The relaxation volume is that energy's slope in the pressure, where 1 Å³ is 6.24 meV/GPa. It's the crystal's change of volume at a fixed number of sites. An atom's listed neighbours are only its nearest, and may leave out bonds that are over about a tenth longer. Under biaxial strain the crystal is a film on the named plane with a free face, and under uniaxial stress a bar along the named direction with free sides, both by linear elasticity.", "notes": [], "host_crystal": {"space_group": "Fm-3m", "a_b_c_Å": {"PBEsol": [4.083, 4.083, 4.083], "r²SCAN": [4.124, 4.124, 4.124], "RPBE": [4.198, 4.198, 4.198]}, "volume_per_atom_Å3": {"PBEsol": 17.01, "r²SCAN": 17.54, "RPBE": 18.5}, "bulk_modulus_GPa": {"PBEsol": 175, "r²SCAN": 154, "RPBE": 121}, "elastic_constants_in_PBEsol_GPa": {"C11": 193, "C12": 166, "C44": 34}}, "structure_in_PBEsol": {"point_group_within_0.04_Å": "m-3m", "in_words": "One Y has 12 Au at 2.93 Å, and lies on a site of Au, which in the perfect crystal has 12 neighbours at a mean 2.89 Å.", "nearest_atoms_Å": ["Y 0.00 0.00 0.00", "Au 2.07 2.07 0.00", "Au 2.07 0.00 2.07", "Au 2.07 0.00 -2.07", "Au -2.07 2.07 0.00", "Au -2.07 -2.07 0.00", "Au 0.00 -2.07 -2.07", "Au -2.07 0.00 2.07", "Au 0.00 2.07 2.07", "Au 0.00 -2.07 2.07", "Au 2.07 -2.07 0.00", "Au -2.07 0.00 -2.07", "Au 0.00 2.07 -2.07"]}, "Bader_charges_and_volumes_in_PBEsol": "Y +1.73 e and 12.9 Å³", "elastic_dipole_eV": {"PBEsol": [8.5, 8.5, 8.5, 0.0, 0.0, 0.0], "r²SCAN": [8.1, 8.1, 8.1, 0.0, 0.0, 0.0], "RPBE": [6.7, 6.7, 6.7, 0.0, 0.0, 0.0]}, "relaxation_volume_Å3": {"PBEsol": 7.8, "r²SCAN": 8.4, "RPBE": 8.9}, "slopes_of_the_formation_energy": {"meV_per_%_of_biaxial_strain": {"(1 1 1)": {"PBEsol": -53, "r²SCAN": -44, "RPBE": -39}}, "meV_per_%_of_strain_under_uniaxial_stress": {"[1 0 0]": {"PBEsol": -6, "r²SCAN": -5, "RPBE": -5}}}, "agreement_of_the_methods": "Each of the defect's volumes and slopes has 3 methods. Of the 2 that aren't close to zero, they agree on every sign, and their range is a median 19% of the largest size.", "series_in_PBEsol": {"hydrostatic_pressure": {"volume_change_%": [-1.5, 0.0, 1.5], "pressure_GPa": [2.75, 0.0, -2.5], "defect": {"change_in_formation_energy_meV": [130, 0, -126], "mean_distance_from_Y_to_its_12_nearest_Au_Å": [2.911, 2.927, 2.942]}}, "biaxial_strain_on_(1 1 1)": {"strain_%": [-2.0, -1.0, 0.0, 1.0, 2.0], "stress_GPa": [-4.1, -1.83, 0.0, 1.45, 2.59], "volume_change_per_unit_strain": 0.62, "defect": {"change_in_formation_energy_meV": [88, 35, 0, -70, -121], "mean_distance_from_Y_to_its_12_nearest_Au_Å": [2.914, 2.92, 2.927, 2.934, 2.941]}}, "uniaxial_stress_along_[1 0 0]": {"strain_%": [-1.0, 0.0, 1.0], "stress_GPa": [-0.35, 0.0, 0.42], "volume_change_per_unit_strain": 0.07, "defect": {"change_in_formation_energy_meV": [2, 0, -10], "mean_distance_from_Y_to_its_12_nearest_Au_Å": [2.926, 2.927, 2.928]}}}, "run_times": ["PBEsol relaxation, in the DFT code (108 atoms): 37 s on 32 vCPUs (AMD EPYC).", "PBEsol relaxation and search for lower states of the perfect supercell, in the DFT code (108 atoms): 96 s on 32 vCPUs (Intel Xeon).", "PBEsol relaxation and search for lower states, in the DFT code (108 atoms): 184 s on 32 vCPUs (AMD EPYC).", "PBEsol relaxations and searches for lower states under strain of the perfect supercell, in the DFT code, 3 runs (108 atoms): 174 to 736 s each on 32 vCPUs (AMD EPYC).", "PBEsol relaxations and searches for lower states under strain, in the DFT code, 3 runs (108 atoms): 575 to 2,085 s each on 32 vCPUs (AMD EPYC).", "r²SCAN relaxation and search for lower states of the perfect supercell, in the DFT code (108 atoms): 199 s on 32 vCPUs (AMD EPYC).", "r²SCAN relaxation and search for lower states, in the DFT code (108 atoms): 364 s on 32 vCPUs (AMD EPYC).", "RPBE relaxation and search for lower states of the perfect supercell, in the DFT code (108 atoms): 80 s on 32 vCPUs (AMD EPYC).", "RPBE relaxation and search for lower states, in the DFT code (108 atoms): 131 s on 32 vCPUs (AMD EPYC 9755)."]}